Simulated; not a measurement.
{"formula": "Tm6Co2Ga", "space_group": "Immm", "property": "a calculation that gave no result", "of": {"calculation": "a calculation of field gradients", "settings": {"element": "Ga", "spin_orbit": false}}, "method": {"name": "a calculation of field gradients, for the crystal as relaxed in r²SCAN", "program": "our DFT code"}, "notes": ["The remaining notes are on the crystal's structure and ground state.", "Tm is calculated as trivalent, with its 4f electrons held in the core, so their moment and levels are left out. Its PAW file is pslibrary's, regenerated with an added f projector that was set by agreement with VASP.", "r²SCAN puts the magnetic metals Cr, Fe and Co too low in energy beside many of their compounds, so one that has been made can seem unstable, most of all where that element is among its competing phases."], "caution": "The crystal's structure or ground state is in some doubt; see the notes after the results.", "structure": {"cell": {"a": 9.055, "b": 9.369, "c": 9.61}, "sites": [["Tm", "8l", 0, 0.3025, 0.2389], ["Tm", "8m", 0.1886, 0, 0.1726], ["Tm", "8n", 0.2803, 0.3196, 0], ["Co", "4g", 0, 0.1609, 0], ["Co", "4i", 0, 0, 0.3855], ["Ga", "2b", 0, 0.5, 0.5], ["Ga", "2d", 0.5, 0, 0.5]], "relaxed_in": "r²SCAN", "starting_structure": "a calculated one from the Materials Project"}, "ground_state": {"method": "r²SCAN", "program": "our DFT code", "energy_above_hull_meV_per_atom": 10, "magnetic_order_without_4f_moments": "antiferromagnetic"}, "notes_on_the_results": {"notes": ["The electrons settled in another state when they were calculated again.", "The remaining notes are on the crystal's structure and ground state.", "DFT often gives a metal weak moments, outside its 4f shells, that the real one lacks, so this one's may not be real."]}, "run_times": {"this_calculation": ["Our DFT code, r²SCAN single point with electric field gradients, 3 runs (36 atoms, spin-polarised): from 5.1 min (72 k-points) to 6.3 min (128 k-points) on 16 vCPUs (AMD EPYC), summing to 18 min."]}}